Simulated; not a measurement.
{"formula": "NbOF3", "space_group": "P-1", "property": "relaxed structure and formation energy", "method": {"name": "r²SCAN+rVV10", "program": "dft", "known_error": "On layered crystals in our tests, it missed measured formation enthalpies by 0.08 eV per atom and volumes by 1.9% on average; but in 131 F-rich crystals, r²SCAN+rVV10, mostly without a U, made every volume smaller than the measured one, by 6% on average. Its competing phases and elements may have used any of our builds. Put on one zero, their energies agreed within 0.13 meV per atom in nine of ten, but about one magnetic run in fifty ended in another state."}, "notes": ["The hull is built from a list of measured and predicted phases of these elements, in the same method. Most of those were relaxed by a learned potential and then loosely by DFT, which in a few left the potential's cell as it was.", "In our tests the cohesive energies of 22 transition metals missed by 0.4 eV per atom on average, and a compound carries its elements' errors in proportion.", "A label such as Nb1 counts that element's sites, in the structure's order.", "The formation energy is relative to bcc Nb, O₂ molecules and F₂ molecules.", "In a wide-gap oxide of Ti, V, Nb, Ta, Mo or W, the gap in r²SCAN+rVV10 is typically 0 to 15% below the measured edge of absorption, by our tests."], "values": {"formation_energy_eV_per_atom": -3.218, "energy_above_hull_meV_per_atom": 71, "cohesive_energy_eV_per_atom": 5.67, "band_gap_eV": 4.38, "gap_is_direct": false, "least_direct_gap_eV": 4.42, "density_g_per_cm3": 3.32, "volume_Å3_per_atom": 16.6, "magnetic_order": "none", "dimensions_of_bonding": 2, "is_polar": false, "nearest_neighbours_Å": {"Nb–O": 1.8, "Nb–F": 1.85}, "neighbours": {"Nb1": "2 O at 1.81 and 2.00 Å and 4 F (3 at 1.86 to 1.96 and 1 at 2.29 Å) [NbO₂F₄ octahedron, uneven bonds, angles 71 to 106°]", "Nb2": "2 O at 1.80 and 2.01 Å and 4 F at 1.85 to 2.19 Å [NbO₂F₄ octahedron, uneven bonds, angles 71 to 103°]", "O1 and O2": "2 Nb at 1.80 to 2.01 Å (169 to 175° apart)", "F1": "2 Nb at 1.96 and 2.29 Å (109° apart)", "F2, F4, F5 and F6": "1 Nb at 1.85 to 1.87 Å", "F3": "2 Nb at 2.02 and 2.19 Å (109° apart)"}, "shortest_distances_of_other_pairs_Å": {"Nb–Nb": 3.44}, "lowest_mixture_of_other_formulas": [{"formula": "NbF5", "space_group": "C2/m", "share_of_atoms": 0.6, "formation_energy_eV_per_atom": -3.36, "structure_is_from": "the Materials Project"}, {"formula": "NbO2F", "space_group": "P3_121", "share_of_atoms": 0.4, "formation_energy_eV_per_atom": -3.109, "structure_is_from": "our own calculations"}], "energy_above_that_mixture_meV_per_atom": 41}, "structure": {"cell": {"a": 6.024, "b": 7.624, "c": 8.673, "alpha": 101.67, "beta": 104.45, "gamma": 113.67}, "sites": [["Nb", "2i", 0.0125, 0.0351, 0.2068], ["Nb", "2i", 0.1537, 0.4075, 0.6302], ["O", "2i", 0.0585, 0.208, 0.7196], ["O", "2i", 0.0748, 0.2177, 0.4022], ["F", "2i", 0.0536, 0.1813, 0.0456], ["F", "2i", 0.1933, 0.621, 0.8015], ["F", "2i", 0.198, 0.6186, 0.488], ["F", "2i", 0.346, 0.0636, 0.2429], ["F", "2i", 0.3477, 0.0868, 0.8995], ["F", "2i", 0.5075, 0.4978, 0.6838]], "relaxed_in": "r²SCAN+rVV10", "before_relaxation": {"source": "a calculated one from the Alexandria database", "space_group": "P-1", "cell": {"a": 6.355, "b": 7.894, "c": 8.858, "alpha": 101.03, "beta": 108.63, "gamma": 109.5}, "sites": [["Nb", "2i", 0.0137, 0.034, 0.2086], ["Nb", "2i", 0.1466, 0.3929, 0.6292], ["O", "2i", 0.0557, 0.1932, 0.7054], ["O", "2i", 0.0759, 0.2191, 0.3966], ["F", "2i", 0.0548, 0.1764, 0.05], ["F", "2i", 0.1877, 0.59, 0.8107], ["F", "2i", 0.1883, 0.611, 0.4978], ["F", "2i", 0.328, 0.0343, 0.2574], ["F", "2i", 0.3321, 0.0734, 0.9078], ["F", "2i", 0.4854, 0.4675, 0.6927]]}}, "notes_on_the_results": {"notes": ["DFT reaches this structure both by itself and after a learned potential has taken the relaxation's first steps. No distortion of lower symmetry was looked for, except any that an order of spins or orbitals brings, so the crystal may be unstable against one.", "Through its 2 O and 4 F, each Nb shares an edge with 1 Nb, and corners with 2 Nb (Nb–O–Nb 169 to 175°).", "The strongest bonds, judged by their lengths, form layers, and the shortest contact between those is F–F at 2.81 Å.", "The crystal lies 71 meV per atom above another structure of this formula, one from our own calculations in space group Cmcm. That structure has a formation energy of −3.289 eV per atom and 12.8 Å³ per atom, and is listed with 10 atoms in its primitive cell. On its own mesh of k-points, that structure's gap is 3.0 eV in r²SCAN+rVV10.", "No moments survive from a start with parallel spins.", "The band gap is indirect, from the zone-boundary point k = (0, 0, 0.5) to the zone-boundary point k = (−0.5, 0.5, 0.5). The least direct gap lies at the zone-boundary point k = (0, 0, 0.5). Here k is in the reciprocal axes of the conventional cell."]}, "run_times": {"relaxation_and_ground_state": ["The learned potential PET-MAD, first guess at the structure, which DFT may not use (20 atoms): 12 s on 4 vCPUs (Intel Xeon).", "r²SCAN+rVV10 single point, 2 runs (20 atoms, 36 k-points, spin-polarised): 6 to 7 s each on 16 vCPUs (AMD EPYC).", "r²SCAN+rVV10 relaxation, 4 runs (20 atoms): from 4 s (24 k-points, 2 steps) to 30 s (120 k-points, 2 steps) on 16 vCPUs, summing to 61 s.", "r²SCAN+rVV10 single point with band energies, 2 runs (20 atoms, 36 k-points): 5 s (bands at 39 k-points) and 29 s (bands at 116 k-points) on 16 vCPUs.", "Together these used 30 vCPU-minutes."]}}